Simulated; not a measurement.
{"formula": "AgIn3P2Te2", "space_group": "P-4m2", "property": "point defect", "of": {"defect": "In on Ag's site"}, "method": {"name": "r²SCAN+rVV10 supercell at one k-point, searched from several starting structures in PBEsol, corrected for its size, and set against HSE06's band edges", "program": "VASP 6.6.1, with our DFT code for the band edges and the permittivity, and pydefect 0.10.1 for the correction", "known_error": "This sort of defect wasn't checked systematically, but donors' levels deeper than 0.1 eV were 0.4 eV from measured ones on average, and anion vacancies' 0.6 eV; formation energies were 0.5 eV off for Schottky and Frenkel pairs, nearly all in halides, and a like calculation of neutral oxygen vacancies was 0.8 eV off."}, "notes": ["Charges from +2 to 0 were calculated, in a supercell of 48 atoms whose images lie 9.6 Å apart. There, at one mean-value k-point, away from Γ, VASP relaxed eleven defect structures with PBEsol, and then, with r²SCAN+rVV10, the best at each charge that the defect held. A relaxation stops, often at its first step in the second functional, once it is predicted to gain under 4 meV more in the first or 8 meV in the second, and that gain is counted. One that runs out of steps may have up to 50 meV left. The size correction (after Kumagai and Oba) uses a static permittivity of 11.1 to 11.6 by axis, from our DFT code's perturbation theory with r²SCAN. That functional gives this crystal a direct gap of only 0.35 eV, so the permittivity is a rough one, from a coarse k-mesh that avoids the points of high symmetry.", "Only the nearest neighbours are listed, so longer bonds may be left out.", "The remaining notes are on the crystal's structure and ground state.", "The ground state's two gaps alone don't show whether spin–orbit coupling has inverted the bands.", "r²SCAN+rVV10 puts Cu's and Ag's filled d levels too high, so such a compound's gap is typically 0.6 to 1.1 eV too narrow, and can close.", "With spin–orbit coupling a gap in r²SCAN+rVV10 is usually too narrow, unless the bands are inverted, so it needn't be nearer the real one than the gap without."], "caution": "Some of these results are doubtful; see the notes after them.", "structure": {"cell": {"a": 4.301, "c": 12.629}, "sites": [["Ag", "1a", 0, 0, 0], ["In", "1d", 0, 0, 0.5], ["In", "2f", 0.5, 0.5, 0.2755], ["P", "2g", 0, 0.5, 0.3877], ["Te", "2g", 0, 0.5, 0.8642]], "relaxed_in": "r²SCAN+rVV10", "starting_structure": "a calculated one, made by putting other elements into a structure from the Materials Project or the Crystallography Open Database and relaxing it with the learned potential PET-OMat"}, "values": {"host_band_gap_eV": 0.72, "stable_charges": [2, 0], "further_charges_may_be_stable": true, "transition_levels": [{"charges": "+2/0", "above_valence_band_eV": 0.67, "below_conduction_band_eV": 0.05}], "formation_energy_with_fermi_level_at_valence_band_top_eV": {"+2": -0.21, "0": 1.14}, "formation_energy_with_fermi_level_in_mid_gap_eV": 0.51, "growth_for_these_energies": {"favours_the_defect": "most", "chemical_potentials_from_elements_at_0_K_eV": {"In": -0.45, "Ag": 0.0}, "in_equilibrium_with": ["the phases into which the crystal would decompose, in its place", "solid AgInTe₂ from the Materials Project", "solid InTe (structure by analogy)"]}, "opposite_growth": {"chemical_potentials_from_elements_at_0_K_eV": {"In": -0.64, "Ag": 0.0}, "in_equilibrium_with": ["the phases into which the crystal would decompose, in its place", "elemental Ag", "solid InP from the Materials Project", "solid AgP₂ from the Materials Project"], "adds_to_formation_energy_eV": 0.19}}, "ground_state": {"method": "r²SCAN+rVV10", "program": "our DFT code", "energy_above_hull_meV_per_atom": 25, "magnetic_order": "none"}, "notes_on_the_results": {"notes": ["Aligned by the mean electrostatic potential, HSE06's valence-band top lies 0.27 eV below r²SCAN+rVV10's, and its conduction-band bottom 0.14 eV above r²SCAN+rVV10's, whose gap is 0.32 eV with the supercell's settings. These values leave out spin–orbit coupling, which narrows the ground state's gap by 0.12 eV. Unless it is said below, a deep level stays put while those edges move, so its depth changes by that edge's shift.", "The level (+2/0) takes more than one electron at once, but there the charge +1 lies 0.02 eV higher by a hydrogen-like estimate, so near that a negative U isn't shown.", "At a charge of +2, it has 4 Te at 2.78 Å, where Ag had 4 Te at 2.75 Å. At a charge of 0, it has 5 Te at 2.99 to 3.51 Å and 1 Ag at 3.09 Å, where Ag had 4 Te at 2.75 Å (of which 1 Te is now 4.02 Å away), and lies 1.9 Å off the site, and one Te atom has moved 1.0 Å away from the defect's site.", "These energies put the crystal 25 meV per atom above its competing phases of other formulas, which is within the functional's error, so it is taken as level with them, which narrows the chemical potentials' range or fixes them.", "No run was made at a negative charge, since the search stops where PBEsol shows no level of the defect's own for more electrons, so such a state isn't ruled out.", "With the Fermi level less than 0.11 eV above the valence-band top its energy is below zero, so it would form until it had pushed the Fermi level back."]}, "run_times": {"this_property": ["Our DFT code, r²SCAN single point, 2 runs (8 atoms): 6 s (36 k-points) and 9 s (144 k-points) on 4 vCPUs (AMD EPYC 9R45).", "Our DFT code, r²SCAN single point with band energies, 4 runs (8 atoms): from 10 s (100 k-points, bands at 3 k-points) to 29 s (100 k-points, bands at 78 k-points) on 4 vCPUs (Intel Xeon), summing to 65 s.", "Our DFT code, HSE06 single point with band energies (8 atoms, 147 k-points, bands at 4 k-points): 2.3 min on 16 vCPUs (AMD EPYC).", "Our DFT code, HSE06 single point (8 atoms, 147 k-points): 84 s on 16 vCPUs (Intel Xeon).", "Our DFT code, r²SCAN DFPT permittivity and Born charges with their ground state (8 atoms, 36 k-points): 3.2 min on 4 vCPUs (Intel Xeon 6975P-C).", "Our DFT code, r²SCAN DFPT Γ-point phonons with their ground state (8 atoms, 36 k-points): 26 min on 4 vCPUs (Intel Xeon Platinum 8375C).", "pydefect, finite-size charge corrections, 9 runs: 2 s each on 4 vCPUs, summing to 18 s.", "Its runs, timed or not, include those on the perfect crystal, and any on an element, but not those behind its hull of competing phases."]}}